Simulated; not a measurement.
{"formula": "AgVO2(IO3)2", "space_group": "Pccn", "property": "a calculation that gave no result", "of": "relaxed structure and ground state", "method": {"name": "vdW-DF2", "program": "VASP 6.6.1", "in_general": "The crystal is relaxed with density functional theory in VASP, a plane-wave PAW code, using vdW-DF2, a nonlocal van der Waals functional, with spin. DFT starts from a learned potential's guess (PET-MAD or PET-OMat) where that lies near the starting structure, and from the starting structure too where the guess goes far. A few collinear magnetic orders are tried wherever a moment survives, and the relaxation keeps the starting symmetry unless such an order lowers it. All this is at 0 K, for perfectly ordered crystals, without zero-point energy, spin–orbit coupling or a Hubbard U. VASP gives the energies, forces and stresses, and our own optimiser moves the atoms and the cell, with the stress corrected for the finite cutoff."}, "notes": ["Its times may leave out other runs that it had begun."], "structure": {"relaxed_in": null, "starting_structure": "a measured one from the Crystallography Open Database", "before_relaxation": {"space_group": "Pccn", "cell": {"a": 10.709, "b": 17.599, "c": 14.286}, "sites": [["Ag", "8e", 0.2408, 0.135, 0.2419], ["Ag", "8e", 0.2472, 0.1305, 0.0127], ["V", "8e", 0.2363, 0.605, 0.2347], ["V", "8e", 0.2375, 0.6113, 0.9906], ["I", "8e", 0.0036, 0.5125, 0.3763], ["I", "8e", 0.014, 0.217, 0.6242], ["I", "8e", 0.0176, 0.7065, 0.6231], ["I", "8e", 0.0403, 0.0181, 0.3755], ["O", "8e", 0.0689, 0.1196, 0.6229], ["O", "8e", 0.0716, 0.1034, 0.1226], ["O", "8e", 0.1015, 0.1341, 0.8796], ["O", "8e", 0.1036, 0.1126, 0.3793], ["O", "8e", 0.107, 0.2466, 0.7253], ["O", "8e", 0.1085, 0.6657, 0.7213], ["O", "8e", 0.1101, 0.2498, 0.0274], ["O", "8e", 0.112, 0.5272, 0.2759], ["O", "8e", 0.1161, 0.5231, 0.4722], ["O", "8e", 0.1189, 0.6729, 0.5283], ["O", "8e", 0.1263, 0.6679, 0.024], ["O", "8e", 0.1288, 0.5194, 0.9771], ["O", "8e", 0.1345, 0.5142, 0.778], ["O", "8e", 0.1404, 0.674, 0.2209], ["O", "8e", 0.242, 0.6294, 0.8755], ["O", "8e", 0.2495, 0.5663, 0.1263]]}}, "notes_on_the_results": {"notes": ["It was stopped before it finished."]}, "run_times": {"this_calculation": ["The learned potential PET-OMat, first guess at the structure, which DFT may not use (192 atoms): 44 s on 4 vCPUs (AMD EPYC).", "VASP, vdW-DF2 single point, 2 runs (192 atoms, 2 k-points, spin-polarised, light settings): 2.2 to 4.7 h each on 32 vCPUs.", "The learned potential PET-OMat, finite-difference Hessian to precondition DFT's relaxation, 2 runs (192 atoms): 94 s to 1.8 min each on 4 vCPUs (AMD EPYC).", "VASP, vdW-DF2 relaxation, unfinished, 2 runs (192 atoms): 5.0 h (4 k-points) and 10 h (2 k-points) on 32 vCPUs (AMD EPYC).", "Together these used 701 vCPU-hours."]}}